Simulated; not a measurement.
{"material": "amorphous SiO₂/largely crystalline HfO₂ with an oxide layer of 75% Rb and 25% U", "family": "dipole layers between amorphous silica and largely crystalline hafnia", "design": {"dopant": "Rb", "codopant": "U", "share": 25}, "added_cations_1e14_per_cm2": {"Rb": 5.44, "U": 1.81}, "method": "Learned potentials made this structure. NEP89 quenched the two films, and PET-MAD relaxed them, and then, with every mass set to 25 u, melted the middle of the stack at 5000 K, held it at 3200 K for 4.5 ps, cooled it to 1400 K in 9 ps and then to 100 K, and relaxed it. r²SCAN at 500 eV (PAW, Γ point, dipole correction) then relaxed it for up to 12 steps, towards 0.12 eV/Å. Atoms tagged 0 stayed where the potentials put them, and those tagged 2 moved as one body. The undoped stacks' and crystalline oxides' values were calculated beforehand in the DFT code, with the same PAW files. A threshold shift is the vacuum step of a blank, which is the same stack with a layer of HfO₂, less this stack's.", "check_against_measurements": "This method missed its check: for six elements, differences between mean shifts were 0.32 V off, where 0.25 was allowed and predicting no change gives 0.44. That supports a large change's direction, and not its size. The other quantities are unchecked. No measured shift was compared for Rb. No measured shift was compared for U.", "limits": "There is no silicon channel, gate metal or fixed charge, and the layer was put at the interface by hand. The potentials have no explicit long-range electrostatics. PET-MAD's energies favour large dipoles more than r²SCAN's do, so it probably exaggerates differences between layers. The slab's free faces can set its gap. The melt's height is fixed by an assumed volume for each oxide, which the added thickness mostly repeats.", "note": "This is one small glass. Its step scatters from glass to glass by 0.6 to 1.2 V, depending on the layer, so only the mean of many is a prediction. A state's shares are as the DFT code divides it among the atoms, and another division would give other shares.", "zero_of_the_shifts": "The blank only adds HfO₂ to HfO₂, which should shift nothing, yet its vacuum step lies 0.26 ± 0.05 V from that of the stack with no layer, for an unknown cause. So the zero of these shifts is unsure by about that much, and those from the blank were mostly more negative than the measured ones.", "threshold_shift_of_all_cells_V": {"mean": -1.321, "standard_error": 0.109, "cells": 113, "mean_from_the_stack_with_no_layer": -1.048}, "r2SCAN": {"vacuum_step_hafnia_less_silica_eV": -2.103, "slab_gap_eV": 0.356, "highest_filled_state_shares": {"O": 0.94, "Si": 0.05, "Hf": 0.0, "Rb": 0.01, "U": 0.0}, "lowest_empty_state_shares": {"O": 0.11, "Si": 0.0, "Hf": 0.01, "Rb": 0.0, "U": 0.88}, "threshold_shift_V": 0.609, "largest_force_left_eV_per_angstrom": 0.444, "dopants": {"Rb": {"effective_coordination_number": 5.5, "oxygen_bond_angstrom": 2.904, "share_of_its_oxygens_on_Si": 0.69, "share_of_its_oxygens_on_Hf": 0.31}, "U": {"effective_coordination_number": 4.43, "oxygen_bond_angstrom": 1.999, "share_of_its_oxygens_on_Si": 0.0, "share_of_its_oxygens_on_Hf": 0.67}}, "Si_O_Si_bridges": 45, "oxygens_on_one_Si": 6, "O_O_bonds": 0}, "HSE06_on_that_structure": {"vacuum_step_hafnia_less_silica_eV": -2.219, "slab_gap_eV": 1.834}, "structure_from_the_learned_potentials": {"cell_angstrom": [10.5, 10.5, 30.0], "elements": "O Si Si O O Si Si O O Si O O Si O O O O O Si O O O O O O O O O Si O O Si O O O Si Si O O O Si O O O Si O O Si O O Si Si Si O Si O O O O Si O O Si Si Si O Si Si O O O O Hf Hf O Hf Hf O O O Hf Hf O O O O O O O O O O Hf O O O Hf Hf Hf O O O O O O Hf O Hf O O O O O O O O O Hf Hf Hf O O O Hf O O O Hf O O Hf Hf Hf O O Hf O O Hf O O Hf O Hf Rb Rb Rb Rb U O O O U O O Rb O O Rb O O", "tags": "10001011111010010011000010101010111011110000100001011100011010100010011012111211221212221212222112122111222112121122222121111112121121222211112211111111111111111", "positions_angstrom": [[10.104, 0.096, 9.973], [2.773, 7.508, 6.233], [5.548, 6.995, 7.037], [3.584, 1.217, 7.978], [2.028, 1.362, 10.385], [3.217, 6.475, 8.743], [10.253, 4.956, 10.729], [3.052, 4.706, 12.4], [4.388, 0.34, 10.427], [1.664, 1.143, 11.991], [8.54, 2.526, 9.191], [2.497, 7.604, 7.833], [1.58, 4.035, 12.648], [8.548, 8.969, 6.075], [0.393, 4.509, 6.812], [8.937, 4.911, 16.434], [6.854, 7.806, 7.549], [10.115, 5.268, 9.175], [3.469, 1.411, 9.611], [4.811, 9.265, 12.509], [9.142, 8.653, 8.645], [6.147, 5.694, 6.276], [2.276, 0.732, 5.846], [8.913, 0.657, 7.612], [8.688, 9.437, 12.115], [10.33, 0.14, 5.468], [1.885, 2.46, 12.951], [8.212, 4.478, 7.519], [9.331, 0.212, 11.424], [4.796, 1.503, 5.696], [0.904, 3.936, 11.137], [2.027, 4.667, 6.765], [0.274, 6.406, 11.345], [5.252, 1.359, 12.862], [4.01, 2.909, 9.872], [0.05, 9.358, 9.066], [5.387, 3.706, 9.79], [3.801, 7.789, 14.5], [2.835, 0.19, 12.579], [0.252, 0.492, 12.327], [6.69, 4.342, 6.976], [7.545, 0.778, 5.352], [4.416, 7.71, 6.081], [2.776, 3.269, 6.356], [4.408, 0.306, 12.092], [5.593, 3.934, 8.118], [2.401, 5.958, 5.798], [9.656, 5.201, 7.627], [9.346, 6.672, 7.016], [8.682, 1.738, 11.755], [8.824, 0.057, 6.08], [4.529, 5.277, 12.291], [1.551, 7.38, 11.022], [0.999, 8.462, 9.998], [1.202, 10.078, 6.173], [2.55, 5.073, 8.254], [4.798, 6.534, 8.397], [8.799, 4.357, 11.183], [2.801, 6.659, 10.267], [6.364, 1.635, 6.109], [6.564, 2.978, 10.597], [6.475, 1.238, 7.691], [8.171, 2.87, 10.732], [3.366, 1.736, 6.463], [7.773, 1.135, 8.674], [0.888, 9.844, 7.764], [3.802, 8.06, 12.897], [8.456, 7.984, 7.341], [6.737, 3.186, 5.864], [4.654, 6.883, 12.206], [7.503, 0.234, 9.931], [1.851, 8.677, 5.58], [6.357, 0.49, 19.04], [4.599, 2.228, 24.222], [6.612, 7.492, 15.315], [1.09, 3.816, 20.409], [0.984, 8.707, 20.435], [2.848, 1.08, 24.646], [7.755, 4.225, 18.833], [6.458, 7.252, 20.852], [2.846, 10.146, 23.119], [6.352, 10.144, 23.117], [4.892, 1.646, 19.814], [4.599, 3.481, 22.641], [3.486, 6.015, 16.655], [6.351, 8.772, 24.587], [9.849, 8.77, 24.599], [8.11, 8.733, 22.636], [4.628, 7.027, 19.204], [2.847, 6.332, 24.648], [6.336, 9.84, 20.919], [4.599, 0.757, 22.832], [9.846, 4.891, 23.123], [8.098, 6.009, 22.828], [6.35, 1.079, 24.645], [6.378, 5.561, 16.986], [8.173, 8.42, 20.454], [4.598, 7.479, 24.219], [2.981, 5.895, 18.551], [1.091, 8.733, 22.636], [8.101, 3.483, 22.639], [9.448, 7.923, 16.227], [6.338, 4.415, 20.957], [8.105, 9.79, 18.843], [1.098, 0.76, 22.83], [2.845, 4.892, 23.126], [4.597, 6.006, 22.833], [3.019, 0.664, 19.108], [9.732, 10.007, 20.977], [6.35, 3.521, 24.594], [7.762, 1.606, 20.001], [8.101, 0.76, 22.827], [4.673, 9.775, 18.852], [9.829, 4.726, 21.029], [1.098, 3.482, 22.643], [2.844, 8.772, 24.587], [6.349, 6.331, 24.646], [8.101, 2.227, 24.221], [6.349, 4.893, 23.123], [4.936, 6.355, 15.324], [4.6, 8.731, 22.636], [7.529, 2.834, 15.177], [9.897, 7.521, 20.389], [4.746, 8.574, 20.509], [5.15, 5.035, 13.83], [2.526, 2.333, 20.23], [2.853, 4.816, 21.004], [8.1, 7.479, 24.219], [10.149, 2.374, 20.188], [9.844, 3.519, 24.597], [9.624, 0.71, 19.188], [4.338, 3.385, 20.544], [1.095, 7.48, 24.22], [1.461, 4.596, 18.652], [9.846, 6.327, 24.648], [9.849, 10.141, 23.121], [9.848, 1.076, 24.648], [1.096, 6.008, 22.832], [6.246, 5.809, 19.367], [0.992, 10.288, 19.061], [2.93, 9.658, 20.933], [8.331, 3.412, 20.587], [2.848, 3.522, 24.598], [1.098, 2.226, 24.225], [4.257, 2.372, 15.042], [0.943, 3.346, 16.059], [1.827, 9.16, 16.132], [7.325, 0.168, 14.073], [8.031, 6.809, 16.667], [7.73, 7.106, 18.725], [9.31, 1.861, 17.533], [0.744, 4.765, 13.752], [7.758, 3.232, 16.945], [4.6, 4.512, 18.937], [6.461, 1.67, 17.413], [9.282, 6.98, 13.431], [5.187, 4.963, 10.826], [2.859, 1.136, 17.331], [6.659, 8.346, 10.531], [2.022, 7.514, 19.241], [2.24, 7.979, 12.369]]}, "structure_after_r2SCAN": {"cell_angstrom": [10.5, 10.5, 30.0], "elements": "O Si Si O O Si Si O O Si O O Si O O O O O Si O O O O O O O O O Si O O Si O O O Si Si O O O Si O O O Si O O Si O O Si Si Si O Si O O O O Si O O Si Si Si O Si Si O O O O Hf Hf O Hf Hf O O O Hf Hf O O O O O O O O O O Hf O O O Hf Hf Hf O O O O O O Hf O Hf O O O O O O O O O Hf Hf Hf O O O Hf O O O Hf O O Hf Hf Hf O O Hf O O Hf O O Hf O Hf Rb Rb Rb Rb U O O O U O O Rb O O Rb O O", "tags": "10001011111010010011000010101010111011110000100001011100011010100010011012111211221212221212222112122111222112121122222121111112121121222211112211111111111111111", "positions_angstrom": [[10.121, 0.09, 9.985], [2.773, 7.508, 6.233], [5.548, 6.995, 7.037], [3.584, 1.217, 7.978], [2.027, 1.352, 10.349], [3.217, 6.475, 8.743], [10.272, 4.908, 10.704], [2.956, 4.688, 12.38], [4.369, 0.305, 10.364], [1.662, 1.116, 11.934], [8.516, 2.535, 9.196], [2.497, 7.604, 7.833], [1.497, 3.976, 12.573], [8.548, 8.969, 6.075], [0.393, 4.509, 6.812], [8.637, 4.751, 15.944], [6.854, 7.806, 7.549], [10.115, 5.268, 9.175], [3.476, 1.417, 9.588], [4.763, 9.16, 12.335], [9.142, 8.653, 8.645], [6.147, 5.694, 6.276], [2.276, 0.732, 5.846], [8.913, 0.657, 7.612], [8.685, 9.421, 12.117], [10.33, 0.14, 5.468], [1.847, 2.417, 12.918], [8.212, 4.478, 7.519], [9.309, 0.202, 11.411], [4.796, 1.503, 5.696], [0.911, 3.844, 11.033], [2.027, 4.667, 6.765], [0.326, 6.344, 11.322], [5.283, 1.248, 12.797], [4.032, 2.896, 9.9], [0.05, 9.358, 9.066], [5.384, 3.735, 9.785], [3.659, 8.018, 14.566], [2.84, 0.167, 12.536], [0.273, 0.429, 12.323], [6.69, 4.342, 6.976], [7.545, 0.778, 5.352], [4.416, 7.71, 6.081], [2.776, 3.269, 6.356], [4.416, 0.239, 12.009], [5.593, 3.934, 8.118], [2.401, 5.958, 5.798], [9.656, 5.201, 7.627], [9.346, 6.672, 7.016], [8.722, 1.745, 11.751], [8.824, 0.057, 6.08], [4.482, 5.121, 12.321], [1.555, 7.355, 10.996], [0.995, 8.438, 9.984], [1.202, 10.078, 6.173], [2.55, 5.073, 8.254], [4.798, 6.534, 8.397], [8.814, 4.359, 11.194], [2.872, 6.697, 10.289], [6.364, 1.635, 6.109], [6.565, 3.063, 10.635], [6.475, 1.238, 7.691], [8.167, 2.872, 10.741], [3.366, 1.736, 6.463], [7.773, 1.135, 8.674], [0.888, 9.844, 7.764], [3.716, 8.088, 12.949], [8.456, 7.984, 7.341], [6.737, 3.186, 5.864], [4.597, 6.734, 12.642], [7.497, 0.251, 9.936], [1.851, 8.677, 5.58], [6.065, 0.316, 18.666], [4.322, 2.112, 23.802], [6.508, 7.408, 14.955], [0.818, 3.743, 19.983], [0.781, 8.626, 20.095], [2.571, 0.964, 24.226], [7.475, 3.999, 18.375], [6.169, 7.118, 20.442], [2.569, 10.029, 22.699], [6.074, 10.028, 22.697], [4.636, 1.563, 19.336], [4.321, 3.365, 22.22], [3.302, 5.834, 16.3], [6.074, 8.655, 24.167], [9.572, 8.654, 24.178], [7.832, 8.617, 22.216], [4.584, 6.982, 18.54], [2.569, 6.216, 24.227], [5.998, 9.682, 20.476], [4.322, 0.64, 22.411], [9.569, 4.774, 22.703], [7.821, 5.893, 22.407], [6.072, 0.963, 24.225], [6.149, 5.548, 16.626], [7.916, 8.282, 20.058], [4.321, 7.362, 23.799], [2.851, 5.798, 18.222], [0.813, 8.616, 22.216], [7.824, 3.367, 22.218], [9.278, 7.733, 15.896], [6.095, 4.266, 20.544], [7.824, 9.612, 18.426], [0.82, 0.644, 22.41], [2.568, 4.776, 22.705], [4.32, 5.89, 22.412], [2.718, 0.582, 18.653], [9.452, 9.911, 20.578], [6.073, 3.404, 24.173], [7.515, 1.418, 19.613], [7.823, 0.643, 22.407], [4.334, 9.675, 18.428], [9.532, 4.588, 20.607], [0.82, 3.365, 22.223], [2.567, 8.656, 24.167], [6.071, 6.215, 24.226], [7.823, 2.11, 23.801], [6.071, 4.777, 22.702], [4.72, 6.323, 15.011], [4.322, 8.615, 22.216], [7.43, 2.568, 14.752], [9.711, 7.456, 19.974], [4.323, 8.407, 20.02], [5.111, 4.702, 13.806], [2.258, 2.266, 19.767], [2.606, 4.693, 20.596], [7.823, 7.362, 23.798], [9.9, 2.28, 19.667], [9.567, 3.402, 24.177], [9.36, 0.55, 18.775], [4.077, 3.249, 20.149], [0.818, 7.363, 23.8], [1.19, 4.674, 18.293], [9.568, 6.211, 24.228], [9.572, 10.024, 22.701], [9.571, 0.959, 24.228], [0.819, 5.891, 22.412], [6.052, 5.695, 18.986], [0.735, 10.131, 18.66], [2.662, 9.723, 20.578], [8.067, 3.237, 20.167], [2.571, 3.405, 24.178], [0.82, 2.11, 23.805], [4.085, 2.234, 14.89], [0.758, 3.286, 15.851], [1.164, 9.581, 14.876], [7.138, -0.147, 14.092], [7.834, 6.668, 16.324], [7.658, 6.866, 18.411], [9.052, 1.659, 17.087], [0.569, 4.693, 13.6], [7.524, 3.02, 16.501], [4.345, 4.43, 18.57], [6.247, 1.461, 16.972], [8.961, 6.713, 13.113], [5.108, 5.011, 10.817], [2.48, 1.122, 16.908], [6.619, 8.378, 10.421], [2.27, 7.432, 19.403], [2.19, 7.973, 12.364]]}, "run_times": ["melt and quench of 2 cells with the learned potential PET-MAD, 64 runs (161 atoms): 2,244 to 7,553 s each on 4 vCPUs (AMD EPYC, Intel Xeon).", "r²SCAN relaxation, 122 runs (161 atoms): 326 to 2,683 s each on 16 vCPUs (AMD EPYC, Intel Xeon).", "HSE06 single point, 2 runs (161 atoms): 611 to 837 s each on 16 vCPUs (AMD EPYC)."]}